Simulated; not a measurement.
{"material": "Yb on GaSb(110)", "family": "semiconductors under one contact", "design": {"semiconductor": "GaSb", "face": "(110)", "contact": "Yb"}, "name": "Yb on GaSb(110)", "semiconductor": "GaSb", "semiconductor_face": "(110)", "contact": "Yb", "contact_structure": "fcc", "contact_space_group": "Fm-3m", "spin": "none, so any magnetic order is left out", "terminating_element": null, "segregated_element": null, "method": "Periodic cells of alternating semiconductor and contact, each with two interfaces and its own orientation of the contact, which takes the strain. The learned potential PET-MAD chose each cell's endings and arrangement. Our DFT code then relaxed all but the semiconductor's middle in r²SCAN (PAW, 480 eV). A barrier joins r²SCAN's Fermi level to the bulk's HSE06 band edges through the electrostatic potential in that middle, with spin–orbit coupling in the valence edge. It and the interface energy are means of the cell's two interfaces. The interface energy is against the bulk semiconductor and the strained contact, whose strain energy is r²SCAN's, at the chemical potentials given, which are in the middle of any range that is left free, and against the pure element for any added atoms. What any stress in that crystal adds to their difference is taken out. The comparison with measurements doesn't test that strain energy. The interface energy with no reservoir has each cell at the potentials that favour it least, of those that the two crystals allow. A relaxation has settled once its forces are under 0.12 eV/Å and the next step promises under 0.03 eV, or once they are under 0.35 eV/Å and two steps have gained under 0.03 eV.", "check_against_measurements": {"summary": "The calculated electron barriers were compared with 84 published values, for cleanly laid metals and a few silicides on 16 semiconductors, and their difference between two semiconductors under one contact was 0.42 eV off (root mean square), or 0.38 eV without two partly finished cases. Diamond, SiC, GaN and ZnO were then set aside, as their barriers had been 0.6 to 1.2 eV off in separate checks of changing the contact, and on the other eleven it was 0.30 eV off, against 0.58 eV for predicting none, with barriers that were 0.16 eV too low on average, and nearly 0.4 eV on ZnS, ZnTe and CdTe. The difference between two contacts on one III–V crystal was worse than predicting none, and so was that between two nitrides or other such compounds on Si or Ge. On Ge, counting a later comparison, six of the seven contacts that were calculated under 0.35 eV measure 0.49 to 0.60. The ordered alloys, InAs, GaSb, AlSb, AlP, BP, BAs, BeTe, CdSe, the polar faces of CdS, compound contacts on any of these but Si and Ge, hole barriers, interface energies and the effect of changing the face are unchecked.", "properties": {"electron barrier": {"bar": "missed, with an error in a change of 0.42 eV, against a bar of 0.40 and 1.50 for predicting no change, once two partly finished cases are counted", "least_change_taken_as_resolved": "0.45 eV"}}, "failed": {"a barrier's change between two contacts on one III–V crystal": "an error in a change of 0.22 eV, against a bar of 0.40 and 0.17 for predicting no change", "a barrier's change between two nitrides or other such compounds on Si or Ge": "an error in a change of 0.36 eV, against a bar of 0.40 and 0.26 for predicting no change"}}, "notes": ["every interface is clean and at 0 K; the search lets the outer 3 to 4 Å of each crystal mix, which for a reactive metal can take up most or all of the contact, as that may be only 11 Å thick", "the search is short and can miss the lowest arrangement, and the barriers have no image lowering or band bending", "the k-mesh is shifted to leave out the zone's centre, so states at a band's very edge aren't sampled; a negative barrier means that the Fermi level lies in the band, and its size is rough", "VASP supplied the band edges' small steps from the k-mesh to the true extrema, and the spin–orbit shift"], "caution": "Some of these results are doubtful; see the notes after them.", "electron_barrier_eV": 0.16, "hole_barrier_eV": 0.38, "hse06_band_gap_eV": 0.54, "interface_energy_J_per_m2": -3.05, "interface_energy_with_no_reservoir_J_per_m2": -2.94, "values_are": "means over the cells", "cells_without_a_result": 0, "barrier_standard_error_eV": 0.14, "barrier_standard_error_is": "from the 0.14 eV by which such a contact's cells usually scatter", "chemical_potentials_against_the_elements_eV": {"Ga": -0.23, "Sb": -0.23, "Yb": 0.0}, "cells": [{"contact_face": "(110)", "contact_strains_percent": [-3.7, -3.7], "area_angstrom2": 53.2, "formula": "Ga26Sb29Yb23", "electron_barrier_eV": 0.16, "hole_barrier_eV": 0.38, "interface_energy_J_per_m2": -3.05, "rough_electron_barriers_at_the_semiconductors_upper_and_lower_faces_from_the_field_in_its_middle_eV": [0.06, 0.26], "k_mesh": [4, 4, 1], "largest_force_eV_per_angstrom": 0.115, "relaxation_settled": true, "thickest_mixed_layer_angstrom": 8.0, "contact_atoms": 23, "contact_atoms_over_3.6_angstrom_from_the_semiconductors": 0, "structure_from_the_learned_potential": {"lattice_angstrom": [[0.0, 6.132, 0.0], [-8.672, 0.0, 0.0], [2.645, -2.932, 45.17]], "species": ["Ga", "Yb", "Yb", "Sb", "Sb", "Yb", "Yb", "Ga", "Sb", "Yb", "Ga", "Yb", "Sb", "Yb", "Ga", "Sb", "Ga", "Sb", "Sb", "Ga", "Sb", "Ga", "Sb", "Sb", "Ga", "Ga", "Sb", "Sb", "Ga", "Ga", "Sb", "Sb", "Ga", "Ga", "Sb", "Sb", "Ga", "Ga", "Sb", "Sb", "Ga", "Ga", "Sb", "Sb", "Ga", "Ga", "Ga", "Ga", "Sb", "Sb", "Sb", "Ga", "Sb", "Ga", "Yb", "Ga", "Yb", "Ga", "Yb", "Sb", "Sb", "Yb", "Sb", "Yb", "Yb", "Sb", "Yb", "Sb", "Ga", "Yb", "Yb", "Yb", "Yb", "Yb", "Yb", "Yb", "Yb", "Yb"], "cartesian_positions_angstrom": [[-7.065, 3.715, -20.117], [-1.782, 0.723, -17.229], [-6.103, 5.021, -17.402], [-7.436, 1.981, -17.639], [-3.196, 3.739, -16.907], [-0.39, 3.825, -15.445], [-5.195, 1.893, -14.881], [-1.354, 1.045, -14.249], [-6.292, 4.876, -14.048], [-3.158, 4.853, -13.023], [-8.647, 5.738, -12.769], [-8.498, 2.665, -12.146], [-3.092, 1.826, -12.202], [-5.98, 0.356, -11.164], [-6.46, 3.064, -9.951], [-0.032, 4.806, -9.906], [-2.166, 2.971, -9.813], [-4.24, 4.532, -9.675], [-6.514, 1.593, -7.642], [-4.358, 6.14, -7.576], [-2.162, 1.522, -7.592], [-8.654, 0.041, -7.566], [-4.336, 4.599, -5.42], [0.0, 4.599, -5.42], [-2.168, 3.066, -5.42], [-6.504, 3.066, -5.42], [-2.168, 1.533, -3.252], [-6.504, 1.533, -3.252], [0.0, 0.0, -3.252], [-4.336, 0.0, -3.252], [0.0, 4.599, -1.084], [-4.336, 4.599, -1.084], [-6.504, 3.066, -1.084], [-2.168, 3.066, -1.084], [-6.504, 1.533, 1.084], [-2.168, 1.533, 1.084], [-4.336, 0.0, 1.084], [0.0, 0.0, 1.084], [-4.336, 4.599, 3.252], [0.0, 4.599, 3.252], [-2.168, 3.066, 3.252], [-6.504, 3.066, 3.252], [-2.168, 1.533, 5.42], [-6.504, 1.533, 5.42], [0.0, 0.0, 5.42], [-4.336, 0.0, 5.42], [-6.481, 3.137, 7.514], [-2.207, 3.043, 7.582], [-0.031, 4.588, 7.627], [-4.313, 4.633, 7.646], [-6.378, 1.532, 9.629], [-0.08, 0.082, 9.739], [-2.287, 1.623, 9.85], [-4.306, 5.917, 10.014], [-8.531, 3.201, 11.187], [-7.367, 6.03, 11.845], [-4.731, 2.099, 12.392], [-5.081, 5.004, 12.316], [-1.884, -0.069, 12.666], [-7.836, 1.493, 14.03], [-1.548, 3.189, 14.05], [-7.181, 4.557, 14.552], [-4.215, 0.184, 14.975], [-3.956, 3.367, 16.183], [-1.174, 0.671, 16.533], [-7.189, 3.567, 17.505], [-5.866, 0.492, 17.776], [-3.079, 1.973, 18.955], [-7.947, 5.342, 19.804], [-5.479, 3.575, 20.247], [-2.339, 5.153, 20.102], [-8.75, 2.141, 19.899], [-5.773, 0.605, 22.11], [-2.161, 1.605, 23.135], [-8.426, 4.382, 22.902], [-5.075, 3.84, 24.479], [-1.973, 5.114, 25.893], [-7.512, 1.024, 25.494]]}, "structure_relaxed_in_r2scan": {"lattice_angstrom": [[0.0, 6.132, 0.0], [-8.672, 0.0, 0.0], [2.768, -2.412, 43.258]], "species": ["Ga", "Yb", "Yb", "Sb", "Sb", "Yb", "Yb", "Ga", "Sb", "Yb", "Ga", "Yb", "Sb", "Yb", "Ga", "Sb", "Ga", "Sb", "Sb", "Ga", "Sb", "Ga", "Sb", "Sb", "Ga", "Ga", "Sb", "Sb", "Ga", "Ga", "Sb", "Sb", "Ga", "Ga", "Sb", "Sb", "Ga", "Ga", "Sb", "Sb", "Ga", "Ga", "Sb", "Sb", "Ga", "Ga", "Ga", "Ga", "Sb", "Sb", "Sb", "Ga", "Sb", "Ga", "Yb", "Ga", "Yb", "Ga", "Yb", "Sb", "Sb", "Yb", "Sb", "Yb", "Yb", "Sb", "Yb", "Sb", "Ga", "Yb", "Yb", "Yb", "Yb", "Yb", "Yb", "Yb", "Yb", "Yb"], "cartesian_positions_angstrom": [[-7.475, 3.678, -19.153], [-1.791, 0.796, -17.082], [-5.886, 5.049, -16.988], [-7.258, 1.856, -16.958], [-3.13, 3.702, -16.58], [-0.289, 3.933, -15.32], [-5.124, 2.028, -14.596], [-1.376, 1.165, -14.189], [-6.24, 4.957, -13.866], [-3.125, 4.898, -12.992], [-8.719, 5.676, -12.69], [-8.678, 2.616, -12.017], [-3.156, 1.831, -12.158], [-6.036, 0.339, -11.121], [-6.461, 3.062, -10.059], [-0.001, 4.816, -9.91], [-2.175, 2.968, -9.795], [-4.236, 4.568, -9.756], [-6.493, 1.628, -7.674], [-4.362, 6.132, -7.606], [-2.16, 1.512, -7.573], [-8.632, 0.047, -7.566], [-4.336, 4.599, -5.42], [0.0, 4.599, -5.42], [-2.168, 3.066, -5.42], [-6.504, 3.066, -5.42], [-2.168, 1.533, -3.252], [-6.504, 1.533, -3.252], [0.0, 0.0, -3.252], [-4.336, 0.0, -3.252], [0.0, 4.599, -1.084], [-4.336, 4.599, -1.084], [-6.504, 3.066, -1.084], [-2.168, 3.066, -1.084], [-6.504, 1.533, 1.084], [-2.168, 1.533, 1.084], [-4.336, 0.0, 1.084], [0.0, 0.0, 1.084], [-4.336, 4.599, 3.252], [0.0, 4.599, 3.252], [-2.168, 3.066, 3.252], [-6.504, 3.066, 3.252], [-2.168, 1.533, 5.42], [-6.504, 1.533, 5.42], [0.0, 0.0, 5.42], [-4.336, 0.0, 5.42], [-6.456, 3.085, 7.568], [-2.207, 3.01, 7.636], [-0.015, 4.56, 7.634], [-4.313, 4.63, 7.686], [-6.435, 1.53, 9.723], [-0.045, -0.019, 9.796], [-2.281, 1.542, 9.904], [-4.344, 5.839, 10.113], [-8.626, 3.014, 11.312], [-7.465, 5.664, 11.966], [-4.879, 1.824, 12.431], [-5.012, 4.797, 12.5], [-1.821, -0.121, 12.747], [-7.842, 1.321, 13.974], [-1.626, 3.138, 13.995], [-7.242, 4.388, 14.5], [-4.09, 0.15, 15.02], [-4.007, 3.302, 16.011], [-1.084, 1.026, 16.537], [-7.096, 3.319, 17.307], [-5.799, 0.453, 17.564], [-3.061, 2.078, 18.932], [-8.105, 5.307, 19.045], [-5.528, 3.749, 19.865], [-2.349, 5.212, 19.868], [-8.57, 2.003, 19.812], [-5.404, 0.736, 21.233], [-2.427, 2.41, 22.273], [-8.219, 4.819, 22.02], [-5.096, 4.23, 23.594], [-2.026, 5.77, 24.352], [-7.686, 1.674, 23.886]]}}], "notes_on_the_results": {"notes": ["in cell 1 the two interfaces together are rich in the semiconductor's anions, as the search could choose among a face's endings and add atoms; a real contact with fewer to draw on could have another barrier", "in cell 1 none of the contact's atoms is clear of the semiconductor's, so the Fermi level is the reacted layer's, which needn't be a metal", "Yb's 4f shell is in the valence; the metal's lattice, and so the strain energy that the interface energy rests on, depends on how that shell is treated", "a thin film of so reactive a metal may not keep the strain whose energy is taken out of the interface energy, and that strain energy is worth about 0.06 J/m², or 2% of the interface energy", "in the cell part of the thin contact has sheared or left its crystal's sites, and the interface energy includes what that gained", "at electron barriers under 0.20 eV the Fermi level is inside r²SCAN's own conduction band, whose electrons may hold the barrier up", "in its cell the two crystals have mixed, so the interface isn't abrupt: the barrier there is that of the mixed layer found, and not of the contact's own crystal and face, and the interface energy includes the heat of that reaction, as far as this thin cell and short search let it go", "the search could add or remove atoms at the chemical potentials given, as if from a reservoir, and the interface energy includes what that gained; had the two crystals been their only source, with pure elements left over, the same cells would give −2.94 J/m², or less if those elements reacted in turn", "the learned potential has this contact's own cell up to 9% from r²SCAN's, so its choice of cells is less sure", "the calculated gap is 0.2 to 0.4 eV narrower than the measured one"]}, "run_times": ["structure search with the learned potential PET-MAD, 3 runs (78 to 121 atoms): 468 to 732 s each on 16 vCPUs (AMD EPYC).", "r²SCAN relaxation in our DFT code (78 atoms): 1,363 s on 16 vCPUs (AMD EPYC).", "r²SCAN single point in our DFT code (78 atoms): 1,163 s on 16 vCPUs (AMD EPYC).", "r²SCAN relaxation of the bulk contact, strained and unstrained, in our DFT code (1 atoms): 25 s on 4 vCPUs (AMD EPYC)."]}